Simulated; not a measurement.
{"formula": "TiNb3B4", "space_group": "Pmm2", "property": "surface energy and work function", "of": {"face": "(0 0 1)", "terminations": ["Ti, with B at 0.74 Å beneath it as cut", "Nb, with B at 0.77 Å, B at 1.78 Å, Nb at 2.56 Å and Nb at 4.40 Å beneath it as cut"]}, "method": {"name": "r²SCAN on a slab", "program": "dft", "known_error": "In our r²SCAN tests, work functions were 0.2 eV too low on average and up to 0.7 (37 faces of 16 crystals), and five elements' mean surface energies within 21% of measurement; compounds' are untested."}, "notes": ["The surface stress is rough: in our test on one face of a metal, it went from 0.8 to 1.9 N/m with the mesh and the thickness.", "The cut breaks 38.9 Ti–Nb (2.89 Å), 9.7 Nb–B (2.54 Å) and 9.7 Ti–B (2.56 Å) bonds per nm², for the two new faces together.", "The slab's two sides differ, so its energy and stress are their means, and any pair of numbers is in the order of the terminations.", "The slab is bare and stoichiometric. A learned potential (PET-OMat) chose its cut and starting positions, from which r²SCAN relaxed it, with its middle held. A reconstruction may have been missed, and no other thickness was tried."], "structure": {"cell": {"a": 3.136, "b": 3.281, "c": 8.707}, "sites": [["Ti", "1a", 0, 0, 0], ["Nb", "1b", 0, 0.5, 0.5], ["Nb", "1c", 0.5, 0, 0.2881], ["Nb", "1d", 0.5, 0.5, 0.7937], ["B", "1a", 0, 0, 0.7055], ["B", "1b", 0, 0.5, 0.199], ["B", "1c", 0.5, 0, 0.5892], ["B", "1d", 0.5, 0.5, 0.085]], "relaxed_in": "r²SCAN", "starting_structure": "a guess, made by putting other elements into another crystal's structure, and relaxing or resizing it with learned potentials", "slab": {"atoms": 16, "thickness_A": 17.4, "surface_cell": {"a": 3.14, "b": 3.28, "gamma": 90.0}}}, "values": {"mean_surface_energy_J_per_m2": 3.01, "work_function_eV": [3.49, 3.98], "mean_tensile_surface_stress_averaged_over_directions_N_per_m": 4.0, "outer_atoms_move_out_from_slab_middle_A": [{"Ti": -0.07}, {"Nb": -0.02}]}, "ground_state": {"method": "r²SCAN", "program": "dft", "energy_above_hull_meV_per_atom": 0, "magnetic_order": "none"}, "run_times": {"this_property": ["The learned potential PET-OMat, first guess at the structure, which DFT may not use (8 atoms): 11 s on 4 vCPUs (AMD EPYC).", "The learned potential PET-OMat, screening and relaxations of candidate slabs, 3 runs (at most 112 atoms): from 21 s (1 face) to 2.4 min (13 faces) on 16 vCPUs, summing to 3.5 min.", "r²SCAN relaxation in a fixed cell, 3 runs (cell with vacuum): from 26 s (16 atoms, 132 k-points, 4 steps) to 83 s (32 atoms, 60 k-points, 6 steps) on 16 vCPUs (Intel Xeon), summing to 2.8 min.", "r²SCAN single point, 6 runs: from 15 s (8 atoms, 2,520 k-points) to 74 s (32 atoms, 126 k-points, cell with vacuum) on 16 vCPUs (Intel Xeon), summing to 3.8 min.", "Together these used 2.7 vCPU-hours.", "These runs were for 3 cuts of its faces together."]}}